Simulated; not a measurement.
{"formula": "Nd2Tc2O7", "space_group": "Fd-3m", "property": "band gap", "method": {"name": "HSE06, without phonons or spin–orbit coupling", "program": "our DFT code", "known_error": "In our one test on a magnet of a 4d or 5d metal HSE06's gap was about 2 eV wider than the measured one, and in 44 magnetic insulators of 3d metals it missed by 0.7 eV on average."}, "notes": ["Whether the gap is direct is judged in the zone of the magnetic cell, which is twice as large as the crystal's primitive cell and folds its bands.", "Real 4f levels can lie within the gap, and absorb light below it.", "Excitations within a partly filled d shell can absorb light far below this gap.", "The remaining notes are on the crystal's structure and ground state.", "Nd is calculated as trivalent, with its 4f electrons held in the core, so their moment and levels are left out. Its PAW file is pslibrary's, regenerated with an added f projector that was set by agreement with VASP.", "r²SCAN can choose the wrong magnetic order, or give one to a crystal that really has none."], "caution": "The crystal's structure or ground state is in some doubt; see the notes after the results.", "structure": {"origin_choice": 2, "cell": {"a": 10.449}, "sites": [["Nd", "16c", 0, 0, 0], ["Tc", "16d", 0.5, 0.5, 0.5], ["O", "8a", 0.125, 0.125, 0.125], ["O", "48f", 0.42, 0.125, 0.125]], "relaxed_in": "r²SCAN", "starting_structure": "a calculated one from the Materials Project"}, "values": {"band_gap_eV": 2.83, "gap_type": "indirect", "least_direct_gap_eV": 2.97}, "ground_state": {"method": "r²SCAN", "program": "our DFT code", "energy_above_hull_meV_per_atom": 0, "band_gap_eV": 1.48, "magnetic_order_without_4f_moments": "antiferromagnetic"}, "notes_on_the_results": {"notes": ["The remaining notes are on the crystal's structure and ground state.", "In its magnetic order, a distortion shifts atoms by up to 0.03 Å, which is averaged out in the structure that is given."]}, "run_times": {"this_property": ["Our DFT code, HSE06 single point with band energies (44 atoms, 18 k-points, bands at 6 k-points, spin-polarised): 14 min on 32 vCPUs (AMD EPYC)."]}}